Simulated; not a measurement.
{"formula": "Sr2CaMgSe4", "space_group": "P2/m", "property": "large polarons", "method": {"name": "r²SCAN+rVV10, by Fröhlich's model and Feynman's solution of it, from the band masses, the Born charges and the vibrations at Γ, with the response to a field in r²SCAN", "program": "dft", "known_error": "In our tests on six simple semiconductors and halides, the electrons' coupling lay within 20% of the value that follows from measurements in five (listed by Devreese, arXiv:cond-mat/0004497) and was half of it in CuCl (whose measured phonon we took from memory), and holes, edges of d or f bands and compounds of Pb, Bi or Po weren't tested."}, "notes": ["Spin–orbit coupling is left out. Where an edge is made of the levels of Se, other than s levels, it can change that carrier's mass severalfold, and the other values change with the mass.", "Masses are in electron masses, at the polar phonons' energy from each band edge, and α is the Fröhlich coupling. The model leaves out short-range forces, which can trap a carrier whatever its α.", "Here k is in the reciprocal vectors of the cell that is given.", "The remaining notes are on the crystal's structure and ground state.", "The gap in r²SCAN+rVV10 is typically 20 to 30% too narrow, by our tests."], "caution": "Some of these results are doubtful; see the notes after them.", "values": {"electron_frohlich_coupling": null, "electron_polaron_binding_meV": null, "electron_polaron_mass_m_e": null, "hole_frohlich_coupling": 1.94, "hole_polaron_binding_meV": 59, "hole_polaron_mass_m_e": 0.82, "mean_longitudinal_polar_phonon_meV": 29}, "structure": {"cell": {"a": 7.32, "b": 4.219, "c": 7.316, "beta": 109.53}, "sites": [["Sr", "1a", 0, 0, 0], ["Sr", "1f", 0, 0.5, 0.5], ["Ca", "1e", 0.5, 0.5, 0], ["Mg", "1g", 0.5, 0, 0.5], ["Se", "2m", 0.2692, 0, 0.7489], ["Se", "2n", 0.2759, 0.5, 0.2671]], "relaxed_in": "r²SCAN+rVV10", "starting_structure": "a calculated one from the Alexandria database"}, "ground_state": {"method": "r²SCAN+rVV10", "program": "dft", "energy_above_hull_meV_per_atom": 49, "magnetic_order": "none"}, "notes_on_the_results": {"notes": ["ε∞ is 5.15 and ε₀ is 13.2, and 1/ε∞ − 1/ε₀, as a mean over directions, is 0.119. The longitudinal polar modes that screen most lie between 21 and 33 meV.", "Electrons, at the zone-boundary point k = (0.5, 0.5, −0.5): the conductivity mass is 0.41, and α uses ⟨√m⟩² = 0.42. Summed over the polar modes, α is 1.67, and with a mean phonon of 29 meV the length √(ħ/2mω) is 17.5 Å. The polaron is bound by 49.9 meV, and its mass is 0.57. None of these numbers for the electrons counts as a value, since in r²SCAN+rVV10 another valley at Γ, or a flat stretch of the band, lies within 0.05 eV of their edge, and the model leaves that out.", "Holes, at Γ: the conductivity mass is 0.52, and α uses ⟨√m⟩² = 0.57. Summed over the polar modes, α is 1.94, and with a mean phonon of 29 meV the length √(ħ/2mω) is 15.0 Å. The polaron is bound by 58.6 meV, and its mass is 0.82. With the band's anisotropy, the coupling is taken to add to the polaron's mass as α = 2.31 would in a round band. By direction and band, the masses run from about 0.22 to 0.93 or more, so one mass stands for them only roughly."]}, "run_times": {"this_property": ["r²SCAN+rVV10 finite-difference Γ-point phonons with their ground state (8 atoms, 80 k-points): 41 s on 16 vCPUs (AMD EPYC).", "r²SCAN DFPT permittivity and Born charges with their ground state (8 atoms, 80 k-points, further k-points of its own for the field's response): 40 s on 16 vCPUs (AMD EPYC).", "r²SCAN+rVV10 single point with band energies, 2 runs (8 atoms, 48 k-points, bands at 105 k-points): 8 to 9 s each on 16 vCPUs (AMD EPYC).", "r²SCAN+rVV10 single point with band energies, 2 runs (8 atoms, 48 k-points, bands at 5 k-points): 6 to 7 s each on 4 vCPUs (AMD EPYC).", "Together these used 27 vCPU-minutes."]}}